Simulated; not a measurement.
{"formula": "Mg4RhPtSn2", "space_group": "P-6m2", "property": "Mössbauer parameters", "of": {"nucleus": "119Sn"}, "method": {"name": "r²SCAN", "program": "dft", "known_error": "In our tests its isomer shifts missed 27 measured ones by 0.12 mm/s on average, and its splittings were typically a quarter off, and too large for tin(II)."}, "notes": ["The parameters are for atoms at rest. Velocities are for the γ ray of 23.87 keV. The splitting has the sign of eQVzz, for the excited level's tabulated quadrupole moment Q of −132 mb (Stone, IAEA, INDC(NDS)-0833, 2021). A site's number counts its element's sites in the structure's order.", "The isomer shift is against CaSnO₃ or SnO₂, from the density at the nucleus by a straight line that is fitted to the measured shifts of 27 sites. How well it ranks similar crystals hasn't been tested.", "Spin–orbit coupling is left out, which can move the gradients at and beside Pt and Sn. In our tests it moved some heavy elements' by next to nothing, and Bi's in Bi₂Se₃ by over half."], "values": {"sites": {"Sn1": {"isomer_shift_mm_per_s": 1.69, "quadrupole_splitting_mm_per_s": -2.29, "Vzz_1e21_V_per_m2": 27.6, "asymmetry": 0, "Vzz_axis": "along c"}, "Sn2": {"isomer_shift_mm_per_s": 1.68, "quadrupole_splitting_mm_per_s": -2.01, "Vzz_1e21_V_per_m2": 24.3, "asymmetry": 0, "Vzz_axis": "along c"}}, "mean_isomer_shift_mm_per_s": 1.68}, "structure": {"cell": {"a": 4.563, "c": 8.58}, "sites": [["Mg", "2g", 0, 0, 0.3222], ["Mg", "2h", "1/3", "2/3", 0.1698], ["Rh", "1a", 0, 0, 0], ["Pt", "1d", "1/3", "2/3", 0.5], ["Sn", "1e", "2/3", "1/3", 0], ["Sn", "1f", "2/3", "1/3", 0.5]], "relaxed_in": "r²SCAN", "starting_structure": "a calculated one from the Open Quantum Materials Database"}, "ground_state": {"method": "r²SCAN", "program": "dft", "energy_above_hull_meV_per_atom": 0, "magnetic_order": "none"}, "notes_on_the_results": {"notes": ["By Löwdin's projections, Sn1's valence shell holds 1.57 s and 3.54 p electrons, of which the p orbital along the axis of Vzz holds 1.06 electrons, and the two across it 1.24 each on average; Sn2's valence shell holds 1.60 s and 3.62 p electrons, of which the p orbital along the axis of Vzz holds 1.10 electrons, and the two across it 1.26 each on average. These counts move charge from anions to cations, so they compare only between sites with like neighbours, and to about 0.03 electron. In our tests an imbalance of under 0.2 electron followed the gradient poorly. In a few test crystals an s electron was worth about +3.6 mm/s of shift, and a p electron −0.4."]}, "run_times": {"this_property": ["r²SCAN single point with electric field gradients (8 atoms, 3,240 k-points): 19 s on 16 vCPUs (AMD EPYC).", "r²SCAN single point with electric field gradients (8 atoms, 1,568 k-points): 36 s on 4 vCPUs (AMD EPYC).", "r²SCAN single point (8 atoms, 726 k-points): 27 s on 4 vCPUs (AMD EPYC).", "Together these used 9.3 vCPU-minutes."]}}